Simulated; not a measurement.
{"material": "amorphous SiO₂/largely crystalline HfO₂ with an oxide layer of Ac", "family": "dipole layers between amorphous silica and largely crystalline hafnia", "design": {"dopant": "Ac", "codopant": null, "share": 50}, "added_cations_1e14_per_cm2": {"Ac": 7.26}, "method": "Learned potentials made this structure. NEP89 quenched the two films, and PET-MAD relaxed them, and then, with every mass set to 25 u, melted the middle of the stack at 5000 K, held it at 3200 K for 4.5 ps, cooled it to 1400 K in 9 ps and then to 100 K, and relaxed it. r²SCAN at 500 eV (PAW, Γ point, dipole correction) then relaxed it for up to 12 steps, towards 0.12 eV/Å. Atoms tagged 0 stayed where the potentials put them, and those tagged 2 moved as one body. The undoped stacks' and crystalline oxides' values were calculated beforehand in the DFT code, with the same PAW files. A threshold shift is the vacuum step of a blank, which is the same stack with a layer of HfO₂, less this stack's.", "check_against_measurements": "This method missed its check: for six elements, differences between mean shifts were 0.32 V off, where 0.25 was allowed and predicting no change gives 0.44. That supports a large change's direction, and not its size. The other quantities are unchecked. No measured shift was compared for Ac.", "limits": "There is no silicon channel, gate metal or fixed charge, and the layer was put at the interface by hand. The potentials have no explicit long-range electrostatics. PET-MAD's energies favour large dipoles more than r²SCAN's do, so it probably exaggerates differences between layers. The slab's free faces can set its gap. The melt's height is fixed by an assumed volume for each oxide, which the added thickness mostly repeats.", "note": "This is one small glass. Its step scatters from glass to glass by 0.6 to 1.2 V, depending on the layer, so only the mean of many is a prediction. A state's shares are as the DFT code divides it among the atoms, and another division would give other shares.", "zero_of_the_shifts": "The blank only adds HfO₂ to HfO₂, which should shift nothing, yet its vacuum step lies 0.26 ± 0.05 V from that of the stack with no layer, for an unknown cause. So the zero of these shifts is unsure by about that much, and those from the blank were mostly more negative than the measured ones.", "threshold_shift_of_all_cells_V": {"mean": -0.705, "standard_error": 0.076, "cells": 128, "mean_from_the_stack_with_no_layer": -0.44}, "r2SCAN": {"vacuum_step_hafnia_less_silica_eV": 1.336, "slab_gap_eV": 2.252, "highest_filled_state_shares": {"O": 0.94, "Si": 0.0, "Hf": 0.05, "Ac": 0.01}, "lowest_empty_state_shares": {"O": 0.62, "Si": 0.37, "Hf": 0.0, "Ac": 0.0}, "threshold_shift_V": -2.959, "largest_force_left_eV_per_angstrom": 0.223, "dopants": {"Ac": {"effective_coordination_number": 5.96, "oxygen_bond_angstrom": 2.54, "share_of_its_oxygens_on_Si": 0.35, "share_of_its_oxygens_on_Hf": 0.71}}, "Si_O_Si_bridges": 42, "oxygens_on_one_Si": 11, "O_O_bonds": 0}, "structure_from_the_learned_potentials": {"cell_angstrom": [10.5, 10.5, 30.0], "elements": "O Si O Si O O O Si Si Si Si O O O O O O O Si O O O O O O O O Si Si O O O Si Si Si Si O O O O O Si O Si Si O O Si O O O Si Si Si O O Si O O O O O O O O O O Si Si O O Si O O O O Hf O Hf O Hf O O O O O O O Hf O O O O Hf O Hf Hf Hf Hf Hf O O O O O O O O Hf Hf O O O O O O O O Hf Hf O O Hf O Hf O O Hf O Hf O Hf O O Hf O Hf O Hf Hf O Hf O O O O Ac Ac Ac O O O O O O Ac Ac O Ac Ac Ac O O O", "tags": "11100011011101111000110011011101001011001111000111100000000100000100000112211211111112122112122122112222121111211122211212222222211211212212112211111111111111111111", "positions_angstrom": [[7.145, 6.705, 12.704], [7.744, 8.159, 13.144], [6.634, 2.604, 9.957], [8.991, 2.382, 6.467], [5.299, 9.043, 7.366], [9.316, 6.219, 5.381], [1.145, 1.609, 13.903], [9.177, 10.027, 11.121], [4.609, 7.704, 7.949], [1.929, 3.232, 11.219], [6.967, 3.992, 10.764], [9.269, 0.969, 14.885], [9.418, 9.768, 7.729], [9.088, 7.89, 14.012], [7.074, 5.306, 9.81], [2.397, 6.993, 10.673], [4.209, 5.264, 9.704], [3.86, 3.095, 8.254], [1.38, 1.75, 6.826], [6.755, 5.609, 5.374], [0.294, 3.107, 11.22], [4.648, 7.781, 9.554], [10.026, 8.776, 5.38], [5.055, 3.831, 6.115], [5.966, 4.349, 11.981], [8.585, 0.749, 10.201], [8.08, 2.36, 7.821], [3.939, 6.674, 10.529], [9.821, 4.434, 11.212], [10.304, 5.374, 12.41], [10.437, 7.407, 7.579], [8.087, 9.007, 11.769], [5.292, 5.45, 6.047], [2.692, 6.386, 6.398], [3.012, 1.399, 9.274], [8.342, 5.941, 9.007], [4.636, 6.627, 11.989], [9.657, 5.448, 9.888], [0.071, 2.704, 6.739], [8.96, 0.892, 5.763], [1.986, 4.009, 9.773], [5.766, 9.32, 15.246], [8.396, 3.728, 11.456], [0.029, 0.473, 14.001], [9.948, 10.167, 6.23], [8.339, 5.241, 7.566], [8.464, 3.611, 5.548], [7.558, 1.507, 9.145], [4.154, 9.365, 15.094], [10.319, 5.775, 16.009], [6.587, 9.021, 13.885], [4.161, 2.634, 6.732], [5.199, 0.071, 7.881], [8.218, 5.172, 5.947], [0.951, 0.298, 6.228], [2.693, 2.35, 6.061], [10.4, 7.28, 5.948], [2.547, 5.174, 7.491], [3.906, 0.121, 8.859], [10.054, 8.98, 10.077], [8.208, 7.57, 8.848], [5.4, 6.366, 7.414], [3.919, 6.022, 5.364], [6.625, 0.3, 8.589], [1.715, 1.569, 8.389], [2.801, 1.822, 10.777], [4.995, 1.237, 6.755], [9.597, 8.398, 8.578], [3.162, 4.442, 8.819], [3.12, 7.67, 7.292], [1.366, 6.71, 5.546], [5.796, 5.788, 12.763], [1.586, 6.856, 14.205], [1.79, 9.73, 24.632], [1.791, 6.233, 24.636], [0.892, 7.933, 19.395], [5.094, 5.443, 19.374], [1.788, 2.73, 24.632], [1.055, 0.847, 20.243], [6.021, 8.08, 16.316], [2.159, 4.662, 20.676], [5.15, 5.336, 17.321], [5.853, 6.326, 21.104], [7.638, 8.551, 18.654], [6.119, 2.473, 21.034], [4.195, 4.483, 22.623], [0.406, 5.6, 20.819], [9.444, 4.488, 22.621], [2.94, 7.981, 24.208], [0.141, 9.791, 21.062], [10.145, 0.248, 18.746], [9.448, 7.98, 22.623], [6.758, 0.783, 18.906], [2.937, 0.981, 24.205], [6.716, 0.983, 22.819], [3.714, 8.401, 20.433], [0.354, 9.731, 23.103], [5.605, 6.232, 23.107], [6.941, 7.973, 20.566], [9.627, 8.904, 19.519], [9.441, 0.987, 22.62], [1.47, 4.483, 22.818], [9.481, 9.735, 24.571], [9.479, 2.735, 24.572], [3.831, 3.801, 19.559], [9.483, 6.232, 24.578], [6.297, 0.074, 16.159], [2.934, 4.331, 15.833], [0.605, 6.471, 18.162], [8.894, 4.858, 20.34], [6.72, 4.484, 22.817], [7.528, 3.628, 16.347], [1.814, 4.899, 18.584], [8.064, 9.741, 20.824], [4.191, 0.982, 22.622], [7.042, 6.232, 24.635], [4.232, 9.733, 24.58], [5.39, 9.503, 20.938], [2.401, 3.266, 17.539], [8.186, 0.983, 24.204], [3.955, 2.042, 16.977], [4.232, 6.23, 24.576], [8.191, 7.982, 24.207], [1.475, 7.982, 22.816], [2.937, 4.48, 24.206], [7.038, 2.734, 24.634], [6.722, 7.981, 22.818], [5.601, 2.734, 23.106], [7.041, 9.731, 24.633], [7.702, 1.266, 20.74], [1.806, 7.692, 16.789], [5.603, 9.731, 23.107], [5.388, 5.462, 14.276], [9.718, 7.905, 17.338], [0.352, 2.733, 23.103], [8.886, 2.736, 20.141], [8.189, 4.483, 24.206], [1.466, 0.982, 22.816], [6.068, 9.532, 17.967], [0.354, 6.233, 23.107], [7.054, 4.946, 19.282], [0.124, 7.688, 15.473], [4.197, 7.988, 22.625], [4.228, 2.732, 24.575], [1.251, 2.763, 20.949], [2.104, 1.478, 18.633], [0.768, 7.519, 12.151], [7.755, 5.986, 17.114], [3.736, 6.719, 15.706], [10.156, 10.421, 12.364], [2.518, 3.894, 12.504], [2.668, 10.116, 20.535], [0.735, 2.734, 16.64], [5.281, 7.651, 19.104], [8.638, 6.95, 20.347], [0.935, 4.02, 14.412], [8.994, 1.88, 17.092], [0.691, 9.638, 14.759], [4.379, 1.384, 19.864], [5.374, 3.281, 15.6], [2.459, 10.377, 16.638], [9.572, 5.128, 18.505], [4.107, 9.765, 18.326], [3.287, 6.372, 20.374]]}, "structure_after_r2SCAN": {"cell_angstrom": [10.5, 10.5, 30.0], "elements": "O Si O Si O O O Si Si Si Si O O O O O O O Si O O O O O O O O Si Si O O O Si Si Si Si O O O O O Si O Si Si O O Si O O O Si Si Si O O Si O O O O O O O O O O Si Si O O Si O O O O Hf O Hf O Hf O O O O O O O Hf O O O O Hf O Hf Hf Hf Hf Hf O O O O O O O O Hf Hf O O O O O O O O Hf Hf O O Hf O Hf O O Hf O Hf O Hf O O Hf O Hf O Hf Hf O Hf O O O O Ac Ac Ac O O O O O O Ac Ac O Ac Ac Ac O O O", "tags": "11100011011101111000110011011101001011001111000111100000000100000100000112211211111112122112122122112222121111211122211212222222211211212212112211111111111111111111", "positions_angstrom": [[7.038, 6.738, 12.443], [7.611, 8.198, 12.924], [6.655, 2.62, 9.968], [8.991, 2.382, 6.467], [5.299, 9.043, 7.366], [9.316, 6.219, 5.381], [1.275, 1.27, 13.986], [9.16, 10.039, 11.039], [4.609, 7.704, 7.949], [1.944, 3.225, 11.241], [6.974, 4.027, 10.774], [9.194, 1.018, 14.659], [9.418, 9.768, 7.729], [8.932, 7.97, 13.784], [7.061, 5.309, 9.771], [2.318, 7.077, 10.538], [4.181, 5.304, 9.669], [3.86, 3.095, 8.254], [1.38, 1.75, 6.826], [6.755, 5.609, 5.374], [0.304, 3.172, 11.281], [4.652, 7.793, 9.544], [10.026, 8.776, 5.38], [5.055, 3.831, 6.115], [5.908, 4.361, 11.928], [8.647, 0.796, 10.117], [8.08, 2.36, 7.821], [3.847, 6.714, 10.497], [9.848, 4.527, 11.148], [10.332, 5.566, 12.223], [10.437, 7.407, 7.579], [7.981, 9.083, 11.563], [5.292, 5.45, 6.047], [2.692, 6.386, 6.398], [2.982, 1.364, 9.305], [8.342, 5.941, 9.007], [4.489, 6.612, 11.964], [9.681, 5.383, 9.738], [0.071, 2.704, 6.739], [8.96, 0.892, 5.763], [2.001, 3.946, 9.756], [5.397, 9.201, 14.855], [8.418, 3.819, 11.444], [-0.054, 0.355, 13.936], [9.948, 10.167, 6.23], [8.339, 5.241, 7.566], [8.464, 3.611, 5.548], [7.553, 1.524, 9.149], [3.808, 9.08, 14.551], [9.539, 5.631, 15.361], [6.382, 9.037, 13.573], [4.161, 2.634, 6.732], [5.199, 0.071, 7.881], [8.218, 5.172, 5.947], [0.951, 0.298, 6.228], [2.693, 2.35, 6.061], [10.4, 7.28, 5.948], [2.547, 5.174, 7.491], [3.906, 0.121, 8.859], [10.081, 8.998, 10.028], [8.208, 7.57, 8.848], [5.4, 6.366, 7.414], [3.919, 6.022, 5.364], [6.625, 0.3, 8.589], [1.715, 1.569, 8.389], [2.748, 1.76, 10.798], [4.995, 1.237, 6.755], [9.597, 8.398, 8.578], [3.162, 4.442, 8.819], [3.12, 7.67, 7.292], [1.366, 6.71, 5.546], [5.716, 5.824, 12.7], [1.356, 6.676, 14.198], [1.326, 9.67, 24.276], [1.327, 6.173, 24.281], [0.611, 8.014, 19.298], [4.737, 5.332, 19.091], [1.325, 2.67, 24.277], [0.693, 0.792, 19.866], [5.743, 8.026, 15.965], [1.854, 4.536, 20.416], [4.78, 5.172, 17.098], [5.502, 6.243, 20.776], [7.277, 8.56, 18.317], [5.746, 2.413, 20.699], [3.732, 4.423, 22.267], [0.057, 5.55, 20.418], [8.981, 4.428, 22.266], [2.477, 7.921, 23.852], [-0.315, 9.84, 20.74], [9.783, 0.151, 18.367], [8.985, 7.92, 22.268], [6.357, 0.669, 18.6], [2.474, 0.921, 23.85], [6.252, 0.923, 22.464], [3.266, 8.364, 19.941], [-0.109, 9.671, 22.747], [5.142, 6.172, 22.752], [6.561, 7.884, 20.204], [9.246, 8.888, 19.217], [8.978, 0.927, 22.264], [1.006, 4.423, 22.462], [9.018, 9.675, 24.215], [9.016, 2.675, 24.217], [3.461, 3.701, 19.302], [9.019, 6.172, 24.223], [5.681, 0.027, 15.774], [2.673, 4.241, 15.567], [0.22, 6.36, 18.35], [8.45, 4.702, 19.973], [6.256, 4.424, 22.461], [7.117, 3.515, 16.049], [1.437, 4.756, 18.381], [7.659, 9.636, 20.526], [3.728, 0.922, 22.267], [6.578, 6.172, 24.28], [3.768, 9.673, 24.225], [4.962, 9.393, 20.567], [2.153, 3.256, 17.283], [7.723, 0.923, 23.849], [3.692, 1.97, 16.722], [3.768, 6.17, 24.22], [7.728, 7.922, 23.851], [1.011, 7.922, 22.461], [2.474, 4.42, 23.851], [6.575, 2.674, 24.278], [6.258, 7.921, 22.463], [5.138, 2.674, 22.751], [6.577, 9.671, 24.278], [7.292, 1.152, 20.423], [1.371, 7.156, 16.784], [5.139, 9.671, 22.752], [5.378, 5.533, 14.223], [9.377, 7.598, 17.256], [-0.111, 2.673, 22.748], [8.528, 2.57, 19.785], [7.726, 4.423, 23.85], [1.003, 0.922, 22.46], [5.685, 9.438, 17.605], [-0.109, 6.173, 22.751], [6.679, 4.78, 19.015], [-0.191, 7.409, 15.43], [3.733, 7.928, 22.27], [3.765, 2.672, 24.219], [0.886, 2.691, 20.618], [1.731, 1.424, 18.253], [0.853, 7.772, 12.271], [7.37, 5.862, 16.748], [3.436, 6.631, 15.638], [10.162, 10.413, 12.247], [2.602, 3.83, 12.505], [2.286, 10.104, 20.219], [0.465, 2.837, 16.374], [4.974, 7.524, 18.726], [8.283, 6.833, 19.901], [0.635, 4.013, 14.245], [8.758, 2.07, 16.998], [0.449, 9.402, 14.607], [4.02, 1.283, 19.487], [5.036, 3.144, 15.182], [2.282, 10.523, 16.121], [9.205, 4.839, 18.168], [3.686, 9.543, 17.998], [2.917, 6.306, 19.994]]}, "run_times": ["melt and quench of 2 cells with the learned potential PET-MAD, 64 runs (164 atoms): 2,915 to 5,634 s each on 4 vCPUs (AMD EPYC, Intel Xeon).", "r²SCAN relaxation, 128 runs (164 atoms): 361 to 2,056 s each on 16 vCPUs (AMD EPYC, Intel Xeon).", "HSE06 single point, 4 runs (164 atoms): 862 to 1,192 s each on 16 vCPUs (AMD EPYC)."]}